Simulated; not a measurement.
{"formula": "BaAu4", "space_group": "I4/mmm", "property": "orbital make-up of the electronic states", "method": {"name": "r²SCAN, with Löwdin's projections of the states", "program": "our DFT code", "known_error": "In our tests on 61 crystals, our DFT code and VASP agreed within 0.05 eV on a centre and 1 point on a share nine times in ten, but another choice of orbitals often changes a share by 10 to 60% of itself, and typically moves a centre by 0.1 eV, or by 0.3 for an early metal's d and 0.7 for a metal's p."}, "notes": ["Our DFT code projects the states on free atoms' orbitals, made orthogonal by Löwdin's method, and our own script averages over energy, so counts and shares are approximate.", "A shell's centre is the mean energy of the middle 80% of its filled states, over all its element's atoms, and its marks are the means around their 10% and 90% points. Its count includes its share of the bonds, so a formally empty shell has one too.", "Energies are from the Fermi level, and states are counted down to −12 eV, or −17 for Ba 5p. A shell may have gaps between its marks, so its centre is a mean and needn't be a level. Weight in a distant band can pull a mark far out, and the centre too.", "Densities of states are of both spins, and are converged to about 5%, except beside narrow peaks and in dips. Those at the Fermi level are averaged over about 0.1 eV, so beside a steep edge they take in its tail.", "The empty d shell of Ba is projected on for the shares, and not for the counts.", "The d shell of Ba is wide enough to take in part of the neighbours' states, so its weight at the Fermi level can be too high.", "These states are calculated without spin–orbit coupling, which would split Au 5d and Ba 5p."], "caution": "Some of these results are doubtful; see the notes after them.", "structure": {"cell": {"a": 4.65, "c": 11.325}, "sites": [["Ba", "2a", 0, 0, 0], ["Au", "4d", 0, 0.5, 0.25], ["Au", "4e", 0, 0, 0.3836]], "relaxed_in": "r²SCAN", "starting_structure": "a calculated one from the Alexandria database"}, "values": {"filled_shells": {"Ba 5p": {"electrons_per_atom": 6.0, "centre_eV": -13.72, "lower_mark_eV": -13.8, "upper_mark_eV": -13.6}, "Au 5d": {"electrons_per_atom": 9.8, "centre_eV": -4.14, "lower_mark_eV": -5.6, "upper_mark_eV": -2.4}}, "states_at_the_fermi_level_per_eV_per_atom": 0.18, "mean_states_per_eV_per_atom_in_ranges_from_the_fermi_level": {"−1.5 to 0 eV": 0.31, "−0.3 to 0 eV": 0.17, "0 to 0.3 eV": 0.22, "0 to 1.5 eV": 0.4}, "shares_at_the_fermi_level_percent": {"Ba 5d": 22, "Au 5d": 19, "the rest": 59}, "states_at_the_fermi_level_per_eV_per_atom_of_its_element": {"Ba 5d": 0.19, "Au 5d": 0.042}}, "ground_state": {"method": "r²SCAN", "program": "our DFT code", "energy_above_hull_meV_per_atom": 38, "magnetic_order": "none"}, "notes_on_the_results": {"notes": ["Within 1.5 eV of the Fermi level the density of states, per eV and atom and averaged over about 0.1 eV, is highest (0.62) at the upper end of that range. Within 1.5 eV of the Fermi level it is lowest (0.17) at −0.15 eV.", "The rest of the states lies in shells that aren't named, such as most elements' outer s, or in no orbital, as between the atoms. At the Fermi level it is so large that the named shells are a poor description. Most metals' empty p shells aren't projected on, so their neighbours' counts and shares take in part of that weight."]}, "run_times": {"this_property": ["Our DFT code, r²SCAN single point with density of states, 2 runs (5 atoms, 8×8×8 k-mesh, 15×15×15 k-mesh for the density of states): 35 to 36 s each on 4 vCPUs (AMD EPYC).", "Of these, the runs added for the analysis of the shells (methods run: r²SCAN) used 2.4 vCPU-minutes.", "Of these, the runs added for the analysis of the Fermi level (methods run: r²SCAN) used 2.3 vCPU-minutes.", "A calculation may also rest on runs that weren't added for it."]}}